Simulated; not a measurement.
{"formula": "Ta14W", "space_group": "P4_2/mnm", "property": "relaxed structure and formation energy", "method": {"name": "r²SCAN", "program": "dft", "known_error": "On alloys and other crystals with few anions or none in our tests, it missed measured formation enthalpies by 0.05 eV per atom and volumes by 1.5% on average. Its competing phases and elements may have used any of our builds. Put on one zero, their energies agreed within 0.13 meV per atom in nine of ten, but about one magnetic run in fifty ended in another state."}, "notes": ["A learned potential took the relaxation's first steps, and DFT finished it. No distortion of lower symmetry was looked for, except any that an order of spins or orbitals brings, so the crystal may be unstable against one.", "The values with spin–orbit coupling rest on a further run, with no atom moved. All the others leave it out.", "The hull is built from a list of measured and predicted phases of these elements, in the same method. Most of those were relaxed by a learned potential and then loosely by DFT, which in a few left the potential's cell as it was.", "In our tests the cohesive energies of 22 transition metals missed by 0.4 eV per atom on average, and a compound carries its elements' errors in proportion.", "The states at the Fermi level are averaged over about 0.1 eV.", "A label such as Ta1 counts that element's sites, in the structure's order.", "The formation energy is relative to bcc Ta and bcc W.", "Our list of phases has no other structure of this formula, so none was compared."], "structure": {"cell": {"a": 10.158, "c": 5.315}, "sites": [["Ta", "4f", 0.3961, 0.3961, 0], ["Ta", "8i", 0.0666, 0.7412, 0], ["Ta", "8i", 0.1287, 0.465, 0], ["Ta", "8j", 0.1803, 0.1803, 0.2511], ["W", "2a", 0, 0, 0]], "relaxed_in": "r²SCAN", "before_relaxation": {"source": "a calculated one from the Open Quantum Materials Database", "space_group": "P4_2/mnm", "cell": {"a": 10.187, "c": 5.338}, "sites": [["Ta", "4f", 0.3964, 0.3964, 0], ["Ta", "8i", 0.0662, 0.7409, 0], ["Ta", "8i", 0.1292, 0.4651, 0], ["Ta", "8j", 0.1808, 0.1808, 0.2512], ["W", "2a", 0, 0, 0]]}}, "values": {"formation_energy_eV_per_atom": -0.023, "energy_above_hull_meV_per_atom": 2, "cohesive_energy_eV_per_atom": 7.98, "band_gap_eV": 0.0, "states_at_fermi_level_per_eV_per_atom": 0.64, "unenhanced_sommerfeld_coefficient_mJ_per_K2_per_mol_of_atoms": 1.5, "density_g_per_cm3": 16.45, "volume_Å3_per_atom": 18.28, "magnetic_order": "none", "formation_energy_with_spin_orbit_eV_per_atom": -0.025, "band_gap_with_spin_orbit_eV": 0.0, "states_at_fermi_level_with_spin_orbit_per_eV_per_atom": 0.66, "dimensions_of_bonding": 3, "is_polar": false, "nearest_neighbours_Å": {"Ta–Ta": 2.65, "Ta–W": 2.72}, "neighbours": {"Ta1": "13 Ta at 2.81 to 3.37 Å and 2 W at 3.05 Å", "Ta2": "1 W at 2.72 Å and 11 Ta at 2.76 to 3.11 Å [icosahedron]", "Ta3": "14 Ta at 2.71 to 3.28 Å", "Ta4": "13 Ta at 2.65 to 3.37 Å and 1 W at 2.91 Å", "W": "12 Ta (4 at 2.72, 4 at 2.91 and 4 at 3.05 Å) [icosahedron]"}, "lowest_mixture_of_other_formulas": [{"formula": "Ta", "space_group": "P-42_1m", "share_of_atoms": 0.733, "formation_energy_eV_per_atom": -0.01, "lies_below_the_elements_reference": true, "structure_is_from": "the Materials Project"}, {"formula": "Ta3W", "space_group": "Immm", "share_of_atoms": 0.267, "formation_energy_eV_per_atom": -0.064, "structure_is_from": "Alexandria"}], "energy_above_that_mixture_meV_per_atom": 2}, "notes_on_the_results": {"notes": ["No lower state came from starting with parallel spins."]}, "run_times": {"relaxation_and_ground_state": ["The learned potential PET-MAD, first guess at the structure, which DFT may not use (30 atoms): 13 s on 4 vCPUs (Intel Xeon).", "r²SCAN single point, 2 runs (30 atoms): 42 s (72 k-points, light settings) and 44 s (24 k-points, spin-polarised) on 4 vCPUs (Intel Xeon).", "r²SCAN single point, 3 runs (30 atoms): from 22 s to 26 s (both of those: 72 k-points, spin-polarised, light settings) on 16 vCPUs (Intel Xeon), summing to 71 s.", "r²SCAN relaxation (30 atoms, 72 k-points, 5 steps): 29 s on 16 vCPUs (Intel Xeon).", "r²SCAN single point with band energies (30 atoms, 80 k-points, bands at 72 k-points): 52 s on 16 vCPUs (Intel Xeon).", "r²SCAN single point with density of states (30 atoms, 32 k-points, 256-point k-mesh for the density of states): 22 s on 16 vCPUs (Intel Xeon).", "r²SCAN+SOC single point with density of states (30 atoms, 32 k-points, 256-point k-mesh for the density of states): 97 s on 16 vCPUs (Intel Xeon).", "Together these used 79 vCPU-minutes."]}}